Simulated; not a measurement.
{"material": "amorphous SiO₂/largely crystalline HfO₂ with an oxide layer of 75% B and 25% Tm", "family": "dipole layers between amorphous silica and largely crystalline hafnia", "design": {"dopant": "Tm", "codopant": "B", "share": 75}, "added_cations_1e14_per_cm2": {"B": 5.44, "Tm": 1.81}, "method": "Learned potentials made this structure. NEP89 quenched the two films, and PET-MAD relaxed them, and then, with every mass set to 25 u, melted the middle of the stack at 5000 K, held it at 3200 K for 4.5 ps, cooled it to 1400 K in 9 ps and then to 100 K, and relaxed it. r²SCAN in our DFT code at 500 eV (PAW, Γ point, dipole correction) then relaxed it for up to 12 steps, towards 0.12 eV/Å. Atoms tagged 0 stayed where the potentials put them, and those tagged 2 moved as one body. The undoped stacks' and crystalline oxides' values were calculated beforehand in our DFT code, with the same PAW files. A threshold shift is the vacuum step of a blank, which is the same stack with a layer of HfO₂, less this stack's. The learned potential is poor for open 4f shells, so it melted Lu in place of Tm, and only the DFT relaxation tells the two apart. There Tm is trivalent, with its 4f electrons held in the core, so their levels are left out of the gap.", "check_against_measurements": "This method missed its check: for six elements, differences between mean shifts were 0.32 V off, where 0.25 was allowed and predicting no change gives 0.44. That supports a large change's direction, and not its size. The other quantities are unchecked. No measured shift was compared for B. No measured shift was compared for Tm.", "limits": "There is no silicon channel, gate metal or fixed charge, and the layer was put at the interface by hand. The potentials have no explicit long-range electrostatics. PET-MAD's energies favour large dipoles more than r²SCAN's do, so it probably exaggerates differences between layers. The slab's free faces can set its gap. The melt's height is fixed by an assumed volume for each oxide, which the added thickness mostly repeats.", "note": "This is one small glass. Its step scatters from glass to glass by 0.6 to 1.2 V, depending on the layer, so only the mean of many is a prediction. A state's shares are as our DFT code divides it among the atoms, and another division would give other shares.", "caution": "Some of these results are doubtful; see the notes after them.", "zero_of_the_shifts": "The blank only adds HfO₂ to HfO₂, which should shift nothing, yet its vacuum step lies 0.26 ± 0.05 V from that of the stack with no layer, for an unknown cause. So the zero of these shifts is unsure by about that much, and those from the blank were mostly more negative than the measured ones. This layer's mean shift is negative from the blank and positive from the stack with no layer, so the calculation doesn't show which way it moves a threshold.", "threshold_shift_of_all_cells_V": {"mean": -0.228, "standard_error": 0.086, "cells": 127, "mean_from_the_stack_with_no_layer": 0.036}, "r2SCAN": {"vacuum_step_hafnia_less_silica_eV": 0.066, "slab_gap_eV": 4.472, "highest_filled_state_shares": {"Si": 0.0, "O": 0.96, "Hf": 0.04, "B": 0.0, "Tm": 0.0}, "lowest_empty_state_shares": {"Si": 0.0, "O": 0.41, "Hf": 0.55, "B": 0.03, "Tm": 0.0}, "threshold_shift_V": -0.463, "largest_force_left_eV_per_angstrom": 0.071, "dopants": {"B": {"effective_coordination_number": 2.97, "oxygen_bond_angstrom": 1.369, "share_of_its_oxygens_on_Si": 0.28, "share_of_its_oxygens_on_Hf": 0.67}, "Tm": {"effective_coordination_number": 5.17, "oxygen_bond_angstrom": 2.215, "share_of_its_oxygens_on_Si": 0.5, "share_of_its_oxygens_on_Hf": 0.6}}, "Si_O_Si_bridges": 41, "oxygens_on_one_Si": 14, "O_O_bonds": 0}, "structure_from_the_learned_potentials": {"cell_angstrom": [10.5, 10.5, 30.0], "elements": "Si O O Si Si Si Si O O Si Si O Si O O O O O O Si O O Si O O O O Si O Si O Si O O O O O O Si O O O Si O Si O Si Si O Si O Si Si O O Si O O O O O O O Si O Si O O O O O O O O O O Hf O O O O O O Hf Hf O Hf Hf Hf Hf O Hf O O Hf Hf Hf O O O O O O Hf Hf O O O O O O O Hf O O Hf O O O O O Hf O Hf O O O O O O O Hf O Hf O Hf Hf O O O Hf O Hf Hf O B B O B Tm O O O O O O O O B O Tm B O B", "tags": "11100111110010101000110110011010100010101011100001110010100110110111010111121121121111111211121121112122112111212211122121112212122112112111221111111111111111111111", "positions_angstrom": [[0.692, 1.124, 13.395], [5.728, 4.089, 14.355], [3.688, 7.76, 11.42], [3.596, 3.694, 6.786], [5.059, 10.08, 8.606], [6.396, 5.375, 11.047], [10.095, 4.07, 13.084], [10.472, 0.152, 12.358], [0.558, 8.378, 15.804], [2.142, 7.395, 11.768], [6.963, 6.134, 8.374], [6.933, 4.547, 8.664], [10.362, 9.567, 11.168], [4.485, 0.013, 5.396], [6.264, 5.932, 12.571], [4.47, 0.942, 7.91], [2.245, 1.393, 12.95], [0.477, 1.61, 8.053], [4.698, 9.013, 7.458], [1.615, 8.083, 7.245], [2.593, 3.968, 13.382], [10.25, 5.825, 9.508], [4.222, 6.594, 6.739], [0.109, 4.151, 11.565], [7.405, 4.04, 10.963], [10.227, 4.294, 7.396], [6.672, 10.283, 8.773], [4.679, 9.044, 11.525], [10.493, 2.569, 13.642], [5.058, 1.201, 6.393], [7.801, 9.839, 13.541], [3.952, 9.093, 5.995], [10.153, 10.497, 9.883], [4.401, 7.62, 5.458], [2.312, 8.982, 6.036], [0.42, 6.954, 7.173], [1.924, 7.36, 13.369], [8.428, 6.353, 7.671], [4.408, 3.486, 9.893], [5.656, 6.439, 7.482], [1.101, 8.533, 11.157], [4.059, 3.789, 8.334], [3.147, 2.746, 12.555], [3.323, 2.849, 10.94], [7.116, 3.227, 9.549], [4.502, 2.638, 5.942], [7.608, 0.792, 7.874], [0.862, 3.185, 7.87], [8.03, 2.126, 8.745], [7.73, 8.711, 12.298], [0.565, 0.374, 14.816], [0.825, 4.93, 10.343], [9.959, 5.845, 7.912], [2.048, 3.235, 6.77], [8.939, 8.775, 11.269], [10.395, 0.1, 8.307], [6.85, 6.576, 9.979], [1.39, 3.783, 9.297], [3.802, 5.15, 6.138], [4.494, 9.772, 10.07], [4.306, 9.91, 12.794], [8.996, 0.065, 7.445], [0.2, 5.076, 14.254], [5.687, 5.699, 14.09], [0.916, 9.347, 8.046], [1.224, 9.926, 15.926], [5.696, 2.482, 9.827], [6.277, 8.622, 11.674], [6.688, 1.162, 6.558], [1.873, 5.981, 10.985], [2.917, 7.122, 7.654], [4.906, 4.864, 10.608], [3.863, 10.29, 20.522], [5.095, 8.449, 18.636], [9.758, 1.899, 19.351], [6.823, 0.256, 24.604], [9.455, 10.453, 18.535], [7.186, 6.968, 18.216], [8.753, 6.032, 22.964], [0.438, 9.52, 19.742], [6.199, 1.598, 19.762], [10.017, 3.992, 22.223], [2.724, 8.452, 18.234], [9.276, 3.109, 17.656], [8.703, 5.578, 14.943], [8.545, 4.788, 19.086], [6.968, 0.696, 16.175], [5.126, 2.841, 18.54], [0.278, 2.37, 21.108], [5.351, 5.833, 23.474], [9.172, 7.421, 20.729], [5.645, 2.275, 21.684], [0.43, 6.078, 19.401], [3.664, 9.424, 23.432], [6.365, 10.041, 19.813], [10.47, 5.908, 21.63], [7.69, 7.611, 22.258], [4.15, 2.768, 20.341], [6.339, 1.766, 14.561], [3.238, 1.248, 18.045], [6.735, 4.834, 24.448], [2.784, 1.947, 15.74], [0.455, 7.533, 22.728], [5.583, 9.875, 23.414], [5.226, 6.679, 20.125], [8.412, 10.025, 20.138], [7.497, 2.699, 22.514], [8.836, 1.25, 16.943], [5.537, 1.596, 17.045], [6.334, 6.024, 21.698], [2.075, 2.496, 22.349], [3.858, 7.413, 21.289], [2.827, 0.567, 22.176], [6.149, 7.903, 23.584], [9.682, 6.556, 16.585], [9.089, 6.792, 18.794], [3.517, 5.422, 19.558], [6.468, 0.288, 21.796], [4.709, 4.119, 22.45], [8.118, 8.789, 15.697], [3.597, 6.564, 23.976], [2.966, 4.061, 21.389], [2.718, 9.463, 15.448], [1.89, 4.994, 18.446], [8.632, 9.29, 22.875], [9.976, 0.824, 22.319], [4.341, 7.564, 16.675], [8.988, 2.42, 24.553], [8.272, 7.648, 13.547], [1.924, 5.658, 21.941], [4.544, 1.31, 23.0], [2.336, 10.288, 19.119], [0.931, 0.012, 17.394], [8.265, 0.948, 23.434], [9.668, 8.492, 17.766], [10.247, 9.362, 21.642], [8.389, 4.075, 23.649], [1.411, 3.726, 20.009], [1.627, 1.012, 20.518], [6.028, 4.736, 19.379], [2.547, 7.691, 22.732], [1.542, 9.622, 22.48], [2.754, 7.301, 15.176], [6.395, 8.107, 16.759], [6.457, 8.28, 20.759], [3.964, 8.178, 17.856], [3.067, 2.17, 17.048], [0.642, 3.724, 17.294], [7.236, 4.382, 18.865], [4.174, 0.398, 14.561], [4.601, 2.291, 13.205], [7.195, 9.876, 17.876], [8.642, 4.052, 16.037], [8.559, 4.487, 13.282], [5.666, 9.723, 15.646], [2.139, 5.842, 16.419], [7.147, 3.321, 18.026], [6.706, 6.361, 15.241], [8.11, 8.778, 14.369], [4.259, 6.366, 14.318], [1.766, 3.984, 15.335], [10.111, 7.852, 16.637], [3.361, 3.502, 17.456], [5.623, 2.78, 14.025]]}, "structure_after_r2SCAN": {"cell_angstrom": [10.5, 10.5, 30.0], "elements": "Si O O Si Si Si Si O O Si Si O Si O O O O O O Si O O Si O O O O Si O Si O Si O O O O O O Si O O O Si O Si O Si Si O Si O Si Si O O Si O O O O O O O Si O Si O O O O O O O O O O Hf O O O O O O Hf Hf O Hf Hf Hf Hf O Hf O O Hf Hf Hf O O O O O O Hf Hf O O O O O O O Hf O O Hf O O O O O Hf O Hf O O O O O O O Hf O Hf O Hf Hf O O O Hf O Hf Hf O B B O B Tm O O O O O O O O B O Tm B O B", "tags": "11100111110010101000110110011010100010101011100001110010100110110111010111121121121111111211121121112122112111212211122121112212122112112111221111111111111111111111", "positions_angstrom": [[0.704, 1.022, 13.32], [5.732, 4.03, 14.267], [3.713, 7.695, 11.343], [3.596, 3.694, 6.786], [5.059, 10.08, 8.606], [6.396, 5.354, 11.027], [10.074, 3.964, 13.029], [10.495, -0.023, 12.353], [0.608, 8.323, 15.708], [2.168, 7.346, 11.71], [6.963, 6.134, 8.374], [6.933, 4.547, 8.664], [10.38, 9.472, 11.104], [4.485, 0.013, 5.396], [6.28, 5.922, 12.538], [4.47, 0.942, 7.91], [2.244, 1.306, 12.854], [0.477, 1.61, 8.053], [4.698, 9.013, 7.458], [1.615, 8.083, 7.245], [2.577, 3.879, 13.283], [10.246, 5.826, 9.505], [4.222, 6.594, 6.739], [0.063, 4.118, 11.512], [7.413, 4.029, 10.949], [10.227, 4.294, 7.396], [6.672, 10.283, 8.773], [4.684, 8.99, 11.482], [10.449, 2.44, 13.507], [5.058, 1.201, 6.393], [7.85, 9.782, 13.433], [3.952, 9.093, 5.995], [10.166, 10.488, 9.881], [4.401, 7.62, 5.458], [2.312, 8.982, 6.036], [0.42, 6.954, 7.173], [1.938, 7.339, 13.305], [8.428, 6.353, 7.671], [4.414, 3.458, 9.878], [5.656, 6.439, 7.482], [1.125, 8.452, 11.046], [4.059, 3.789, 8.334], [3.15, 2.654, 12.484], [3.327, 2.773, 10.875], [7.121, 3.224, 9.542], [4.502, 2.638, 5.942], [7.608, 0.792, 7.874], [0.862, 3.185, 7.87], [8.03, 2.126, 8.745], [7.75, 8.644, 12.203], [0.601, 0.331, 14.768], [0.812, 4.914, 10.333], [9.959, 5.845, 7.912], [2.048, 3.235, 6.77], [8.952, 8.682, 11.159], [10.395, 0.1, 8.307], [6.844, 6.566, 9.97], [1.39, 3.783, 9.297], [3.802, 5.15, 6.138], [4.48, 9.771, 10.059], [4.299, 9.811, 12.772], [8.996, 0.065, 7.445], [0.204, 4.942, 14.2], [5.68, 5.643, 14.033], [0.916, 9.347, 8.046], [1.271, 9.868, 15.85], [5.708, 2.469, 9.806], [6.285, 8.592, 11.6], [6.688, 1.162, 6.558], [1.892, 5.918, 10.971], [2.917, 7.122, 7.654], [4.906, 4.827, 10.612], [3.928, 10.18, 20.404], [5.146, 8.356, 18.524], [9.805, 1.81, 19.258], [6.875, 0.14, 24.49], [9.496, 10.368, 18.444], [7.251, 6.883, 18.108], [8.805, 5.916, 22.85], [0.488, 9.419, 19.632], [6.233, 1.478, 19.642], [10.069, 3.876, 22.109], [2.773, 8.357, 18.112], [9.341, 3.007, 17.567], [8.708, 5.498, 14.878], [8.61, 4.702, 18.994], [7.038, 0.638, 16.053], [5.192, 2.745, 18.438], [0.33, 2.255, 21.01], [5.402, 5.716, 23.36], [9.222, 7.314, 20.619], [5.695, 2.166, 21.576], [0.487, 5.981, 19.296], [3.715, 9.308, 23.318], [6.41, 9.931, 19.709], [10.518, 5.794, 21.523], [7.741, 7.494, 22.144], [4.204, 2.663, 20.23], [6.419, 1.722, 14.426], [3.32, 1.144, 17.933], [6.787, 4.718, 24.334], [2.827, 1.862, 15.645], [0.507, 7.417, 22.614], [5.635, 9.759, 23.3], [5.289, 6.573, 20.014], [8.459, 9.918, 20.034], [7.549, 2.583, 22.4], [8.9, 1.169, 16.836], [5.587, 1.56, 16.874], [6.383, 5.907, 21.581], [2.127, 2.379, 22.235], [3.913, 7.305, 21.171], [2.879, 0.451, 22.063], [6.2, 7.787, 23.47], [9.726, 6.495, 16.457], [9.152, 6.705, 18.682], [3.581, 5.311, 19.449], [6.52, 0.172, 21.683], [4.761, 4.003, 22.337], [8.183, 8.728, 15.59], [3.648, 6.448, 23.862], [3.019, 3.944, 21.287], [2.768, 9.418, 15.388], [1.946, 4.898, 18.362], [8.684, 9.174, 22.761], [10.028, 0.708, 22.205], [4.396, 7.498, 16.554], [9.04, 2.303, 24.44], [8.288, 7.579, 13.442], [1.976, 5.542, 21.828], [4.595, 1.194, 22.886], [2.392, 10.191, 19.014], [0.988, -0.05, 17.317], [8.317, 0.832, 23.321], [9.708, 8.42, 17.656], [10.298, 9.241, 21.535], [8.441, 3.959, 23.535], [1.461, 3.617, 19.902], [1.684, 0.906, 20.402], [6.092, 4.645, 19.262], [2.598, 7.575, 22.618], [1.594, 9.506, 22.366], [2.775, 7.262, 15.12], [6.449, 8.042, 16.667], [6.52, 8.166, 20.643], [4.017, 8.089, 17.744], [3.127, 2.074, 16.95], [0.69, 3.644, 17.188], [7.308, 4.277, 18.773], [4.231, 0.353, 14.522], [4.61, 2.22, 13.137], [7.234, 9.816, 17.765], [8.636, 4.005, 16.004], [8.54, 4.378, 13.251], [5.735, 9.655, 15.545], [2.181, 5.788, 16.339], [7.228, 3.183, 17.972], [6.708, 6.303, 15.17], [8.155, 8.716, 14.264], [4.24, 6.277, 14.24], [1.837, 3.928, 15.271], [10.145, 7.791, 16.522], [3.405, 3.407, 17.353], [5.658, 2.72, 13.925]]}, "notes_on_the_results": {"known_limit": "Where our DFT code holds a lanthanide's 4f shell in the core, it uses pslibrary's PAW files with an added f projector. That projector was set by agreement with VASP, so a repeat in VASP isn't wholly independent. "}, "run_times": ["melt and quench of 2 cells with the learned potential PET-MAD, 64 runs (164 atoms): 2,099 to 4,952 s each on 4 vCPUs (AMD EPYC, Intel Xeon).", "r²SCAN relaxation in our DFT code, 128 runs (164 atoms): 104 to 811 s each on 16 vCPUs (AMD EPYC, Intel Xeon).", "HSE06 single point in our DFT code, 4 runs (164 atoms): 453 to 1,046 s each on 16 vCPUs (AMD EPYC, Intel Xeon)."]}